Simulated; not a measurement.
{"formula": "Ni2MnSe6", "space_group": "C2/m", "property": "Bader charges", "method": {"name": "r²SCAN+rVV10, with Bader's analysis of the density", "program": "our DFT code", "known_error": "In our tests on over 100 crystals, our DFT code's and VASP's mean charges of an element differed by 0.01 e in the median, and by about 0.3 e at most, in perchlorates, where our DFT code's match a calculation with all the electrons."}, "notes": ["Sites are numbered by element in the order of the structure's list, and are given only where an element's atoms differ by 0.05 e or more.", "A Bader charge is not an oxidation state: in a salt it's usually smaller, and in an alloy it also counts how the atoms share the space.", "Our own script averages the atoms' charges, and gives any maximum of the density on a bond between two like atoms of a non-metal or metalloid to those atoms.", "Electrons between the atoms, as in an electride, count as an atom's unless the density has a maximum there.", "The remaining notes are on the crystal's structure and ground state.", "Without a U, r²SCAN+rVV10 can turn an insulating sulfide or selenide with moments into a metal, as r²SCAN did GaV₄S₈ in our tests, though most such metals had no gap in HSE06 either.", "r²SCAN+rVV10 can give a metal moments that are too large, or that the real one lacks, and can choose the wrong order."], "caution": "The crystal's structure or ground state is in some doubt; see the notes after the results.", "values": {"mean_charges_e": {"Ni": 0.51, "Mn": 1.14, "Se": -0.36}, "charges_of_unlike_sites_e": {"Se1": -0.21, "Se2": -0.38, "Se3": -0.49}, "mean_basin_volumes_Å3": {"Ni": 10.2, "Mn": 10.1, "Se": 24.8}}, "structure": {"cell": {"a": 11.382, "b": 3.516, "c": 11.525, "beta": 128.93}, "sites": [["Ni", "4i", 0.3326, 0, 0.6658], ["Mn", "2a", 0, 0, 0], ["Se", "4i", 0.1004, 0, 0.4208], ["Se", "4i", 0.2449, 0, 0.255], ["Se", "4i", 0.4239, 0, 0.091]], "relaxed_in": "r²SCAN+rVV10", "starting_structure": "a calculated one from the Alexandria database"}, "ground_state": {"method": "r²SCAN+rVV10", "program": "our DFT code", "energy_above_hull_meV_per_atom": 35, "magnetic_order": "ferromagnetic", "kind_of_order_is_decided_in_this_method": false}, "notes_on_the_results": {"notes": ["The remaining notes are on the crystal's structure and ground state.", "The magnetic order is undecided, since the lowest states are too close to rank with confidence."]}, "run_times": {"this_property": ["Our DFT code, r²SCAN+rVV10 single point with Bader charges (9 atoms, 540 k-points, spin-polarised): 66 s on 16 vCPUs (AMD EPYC)."]}}